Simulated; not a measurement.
{"subject": "Segregation of Mo in place of Ni to the Σ11 (113)[1-10] symmetric tilt boundary of NiSi2 (fluorite)", "series": ["Guests in place of Ni at the Σ11 (113)[1-10] symmetric tilt boundary of NiSi2 (fluorite), in which the guest changes", "Mo in place of Ni at the grain boundaries of NiSi2 (fluorite), in which the boundary changes"], "method": "Plane-wave PAW r²SCAN, at a cutoff of 480 eV, with no spin–orbit coupling, zero-point energy or entropy. The periodic cell has 126 sites and one guest for every 0.72 nm² of the boundary, 8.5 Å from its images. Its size is fixed, and its second boundary, whose atoms are held, is 11.7 Å away. The learned potential PET-MAD proposed forms at the boundary from 29 starts. r²SCAN relaxed 3 of those forms, mostly the likeliest to be lowest. The perfect crystal, in a cell of 96 sites, was searched likewise. Throughout, the perfect crystal included, the guest replaces one Ni atom. It may prefer another sort of site, which isn't compared here. A guest beside a vacancy wasn't tried, and a large one may lie lower there. Relaxations ran to 0.015 eV/Å, looser than the program's default, on 5 k-points with a Gaussian smearing of 0.25 eV. Each energy is a single point on 35 k-points, at a smearing of 0.15 eV, with a search for lower electronic states, extrapolated to no smearing. In those the program solves a few k-points and interpolates to the rest, which isn't its default, and the search's trials take a coarser mesh. The other cells' meshes are about as dense. The other methods are such single points on r²SCAN's lowest structures, scaled to their own volume of NiSi2: PBEsol (360 eV, lengths × 1.0007) and RPBE (360 eV, lengths × 1.0174). Neighbours are an element's atoms up to 1.25 times as far as its nearest. A segregation energy is a form's energy less that of the guest's lowest form in the perfect crystal, so a negative one means that the boundary binds it. Whether the guest would dissolve or precipitate isn't tested.", "known_errors": "In our tests on 6 cases in conducting compounds, twice the area moved the lowest segregation energy by 0.03 eV on average (3% of the mean size, and at most 0.05 eV), and the change in the work of separation by 0.02 eV on average (2% of the mean size, and at most 0.03 eV). Harder searches on other potentials found a form over 0.05 eV lower, in the bulk or at the boundary, in 1 of 20 random cases, and on the faces in 1 of 20. The wider cells were of NiAl, RuAl and TiN, the searches were in those, ZrN and TaN, and neither had a silicide or an antisite. ", "lab_check": "Too few measurements could be compared to pass or fail our segregation energies in conducting compounds. Against the only one, a loosely measured free energy in NiAl, r²SCAN bound the guest too strongly, by 438% of the measured size.", "clean_boundary": {"method": "r²SCAN", "crystal": "fluorite", "sigma": 11, "disorientation_deg": 50.48, "energy_J_m2": 0.734, "excess_volume_A": 0.31, "work_of_separation_J_m2": 2.15, "roomiest_hole_radius_A": 2.31, "roomiest_hole_radius_in_the_bulk_A": 2.33, "repeat_in_coincidence_cells": 1, "found_by": "A search of 2,707 trials on interatomic potentials, ranked by the learned PET-MAD, varied the grains' slide, the boundary's number of atoms and its repeat, at the crystal's composition. r²SCAN relaxed the lowest candidates, and this is the lowest of those that ended soundly, or the simplest that ties with it."}, "in_the_perfect_crystal": [{"form": "in place of Ni", "r²SCAN": {"site_without_the_guest": {"neighbours": "8 Si at a mean 2.33 Å", "Voronoi_volume_A3": 11.0}, "guest_to_neighbours_A": {"Si": [2.43, 2.43, 2.43, 2.43, 2.43, 2.43, 2.43, 2.43]}, "guest_Voronoi_volume_A3": 12.4, "largest_move_of_the_host_A": 0.1, "guest_Bader_charge_e": -0.27}}], "at_the_boundary": [{"form": "in place of Ni, on the plane (the roomiest site)", "such_places_per_nm2": 4.16, "r²SCAN": {"site_without_the_guest": {"neighbours": "8 Si at a mean 2.41 Å", "Voronoi_volume_A3": 12.5}, "guest_to_neighbours_A": {"Si": [2.48, 2.48, 2.49, 2.49, 2.53, 2.53, 2.54, 2.57]}, "guest_Voronoi_volume_A3": 14.2, "largest_move_of_the_host_A": 0.17, "guest_Bader_charge_e": 0.06, "segregation_energy_eV": -0.71}}, {"form": "in place of Ni, 1.4 Å from the plane", "such_places_per_nm2": 8.31, "r²SCAN": {"site_without_the_guest": {"neighbours": "7 Si at a mean 2.31 Å", "Voronoi_volume_A3": 11.8}, "guest_off_that_site_A": 0.75, "guest_to_neighbours_A": {"Si": [2.43, 2.45, 2.48, 2.49, 2.58, 2.6, 2.63, 2.77], "Ni": [3.1, 3.15, 3.27]}, "guest_Voronoi_volume_A3": 14.7, "largest_move_of_the_host_A": 1.44, "guest_Bader_charge_e": 0.17, "segregation_energy_eV": -0.26}}, {"form": "in place of Ni, 3.4 Å from the plane (the tightest site)", "such_places_per_nm2": 8.31, "r²SCAN": {"site_without_the_guest": {"neighbours": "8 Si at a mean 2.34 Å", "Voronoi_volume_A3": 11.1}, "guest_to_neighbours_A": {"Si": [2.42, 2.43, 2.45, 2.46, 2.47, 2.48, 2.52, 2.53], "Ni": [3.33, 3.73, 3.8, 3.87, 3.88, 3.92, 3.95, 3.97, 3.98, 4.0, 4.01, 4.12]}, "guest_Voronoi_volume_A3": 13.2, "largest_move_of_the_host_A": 0.29, "guest_Bader_charge_e": -0.13, "segregation_energy_eV": 0.47}}], "lowest_form": {"segregation_energy_eV": {"r²SCAN": -0.71, "PBEsol": -0.72, "RPBE": -0.75}, "agreement": "The methods agree on the sign. In r²SCAN, PBEsol and RPBE the boundary binds the guest. They span 0.04 eV, or 5% of the largest."}, "cohesion": {"method": "The cell is parted at the weakest cut that was found for the clean boundary (others may be as weak) by 13 Å of vacuum, with a dipole correction, and relaxed. The change in the work of separation is the guest's energy on the faces less that in its lowest form at the boundary (Rice and Wang's measure), so a positive one strengthens it and a negative one embrittles it. This is ideal brittle parting, with no plasticity, and it matters only as far as the guest gathers there. r²SCAN relaxed 4 of the potential's forms on the faces.", "lab_check": "Too few measurements could be compared to pass or fail our changes to cohesion in conducting compounds. r²SCAN had the right sign for 0 of 2 guests that mechanical tests find to strengthen NiAl's boundaries, or for 2 of 2 with the guest left where the cut finds it. No other compound was checked.", "with_the_guest_in_its_lowest_form_on_or_just_under_either_face": {"form": "1.1 Å beneath the outermost plane of a face that ends in Ni and Si, with one Ni site left empty 2.6 Å away", "r²SCAN": {"site_without_the_guest": {"neighbours": "5 Si at a mean 2.29 Å"}, "guest_off_that_site_A": 2.65, "guest_to_neighbours_A": {"Si": [2.45, 2.46, 2.48, 2.5, 2.52, 2.52, 2.54], "Ni": [2.73, 2.74, 2.75, 2.79]}, "guest_Voronoi_volume_A3": 15.0, "largest_move_of_the_host_A": 0.59, "guest_Bader_charge_e": 0.26, "change_in_work_function_eV": -0.23, "segregation_energy_eV": -0.09}, "change_in_work_of_separation_eV_per_guest": {"r²SCAN": 0.61, "PBEsol": 0.45, "RPBE": 0.53}, "at_this_coverage": {"r²SCAN": {"J_m2": 0.14, "percent_of_the_clean_work": 6.3}}, "agreement": "The methods agree on the sign. In r²SCAN, PBEsol and RPBE it raises the work of separation of the boundary. They span 0.16 eV, or 26% of the largest."}, "with_the_guest_left_where_that_cut_finds_it": {"form": "in place of Ni, in the outermost plane of a face that ends in Ni and Si", "r²SCAN": {"site_without_the_guest": {"neighbours": "5 Si at a mean 2.29 Å"}, "guest_off_that_site_A": 0.36, "guest_to_neighbours_A": {"Si": [2.41, 2.41, 2.43, 2.45, 2.55]}, "largest_move_of_the_host_A": 0.13, "guest_Bader_charge_e": 0.11, "change_in_work_function_eV": -0.4, "segregation_energy_eV": 0.22}, "change_in_work_of_separation_eV_per_guest": {"r²SCAN": 0.93, "PBEsol": 1.02, "RPBE": 1.05}, "at_this_coverage": {"r²SCAN": {"J_m2": 0.21, "percent_of_the_clean_work": 9.6}}, "agreement": "The methods agree on the sign. In r²SCAN, PBEsol and RPBE it raises the work of this parting, which isn't the easiest. They span 0.12 eV, or 11% of the largest."}}, "structure": {"about": "The lowest form at the boundary, relaxed in r²SCAN, in Å, from the guest outwards. The boundary is normal to z.", "cell": [[5.713, -6.316, 0.0], [5.713, 6.316, 0.0], [0.0, 0.0, 23.364]], "atoms": "Mo 0.00 0.00 0.00; Si -0.03 -1.12 2.21; Si -0.03 -1.12 -2.21; Si -1.85 0.80 1.46; Si -1.84 0.80 -1.47; Si 2.02 0.72 1.34; Si 2.02 0.72 -1.34; Si 0.65 -2.46 0.00; Si 0.52 2.52 0.00; Ni -3.60 0.08 0.00; Ni 1.89 -0.47 3.41; Ni 1.89 -0.47 -3.42; Si -3.20 -2.34 0.00; Ni -0.07 -3.45 -1.98; Ni -0.07 -3.45 1.98; Ni -1.96 -0.46 3.44; Ni 3.99 0.12 0.00; Ni -1.96 -0.45 -3.45; Ni 1.85 2.99 1.96; Ni 1.85 3.00 -1.96; Si -3.21 2.45 0.00; Si -1.36 -3.86 0.00; Ni -2.01 3.06 1.98; Ni -2.01 3.06 -1.98; Si -1.33 4.04 0.00; Si 3.80 -0.96 2.10; Si 3.80 -0.96 -2.10; Si -3.79 -1.01 2.11; Si -3.79 -1.01 -2.12; Si 1.81 -2.79 -3.08; Si 1.81 -2.80 3.08; Si -0.03 0.08 4.58; Si -0.03 0.08 -4.58; Si -1.94 -2.80 3.07; Si -1.94 -2.80 -3.07; Si 1.86 1.80 3.85; Si 1.86 1.80 -3.86; Si -0.05 3.49 3.07; Si -0.05 3.50 -3.07; Si -1.94 1.83 3.87; Si -1.94 1.83 -3.88; Ni -0.04 2.33 5.15; Ni -0.04 2.33 -5.16; Si 0.14 -5.66 -1.34; Si 0.14 -5.66 1.34; Si 1.88 -1.68 5.39; Si 1.88 -1.67 -5.39; Si 3.79 0.08 4.59; Si 3.79 0.08 -4.59; Si -1.94 -1.68 5.40; Si -1.94 -1.68 -5.40; Si -0.04 -4.55 -3.91; Si -0.04 -4.56 3.90; Si -3.86 0.08 4.62; Si -3.86 0.08 -4.62; Ni -0.03 -1.10 6.56; Ni -0.03 -1.10 -6.56; Ni -0.02 5.82 3.37; Ni -0.02 5.82 -3.38; Ni 1.86 -3.98 5.15; Ni 1.86 -3.97 -5.16; Ni -1.95 -3.98 5.15; Ni -1.95 -3.98 -5.15; Si -0.02 4.63 5.37; Si -0.02 4.63 -5.38; Si -0.05 -3.41 6.34; Si -0.05 -3.41 -6.34; Si -0.05 1.15 7.11; Si 1.86 2.91 6.33; Si -0.05 1.15 -7.12; Si 1.86 2.91 -6.34; Si -1.95 2.91 6.34; Si -1.95 2.91 -6.34; Ni 3.79 -1.10 6.56; Ni 3.79 -1.10 -6.56; Ni -3.85 -1.11 6.58; Ni -3.85 -1.11 -6.58; Si 1.87 -0.57 7.82; Si 1.87 -0.57 -7.83; Si -1.94 -0.57 7.83; Si -1.94 -0.57 -7.83; Si 3.76 1.15 7.11; Si 3.76 1.15 -7.12; Si -3.86 1.15 7.12; Si -3.86 1.15 -7.12; Ni 1.85 1.69 8.33; Ni 1.85 1.69 -8.34; Ni -1.96 1.70 8.34; Ni -1.96 1.70 -8.34; Si 0.00 -2.27 8.63; Si 0.00 -2.27 -8.63; Ni -0.06 -4.61 8.33; Ni -0.06 -4.62 -8.34; Si -0.04 5.75 7.83; Si -1.91 4.05 8.63; Si 1.90 4.04 8.63; Si -0.04 5.75 -7.84; Si -1.91 4.05 -8.63; Si 1.90 4.04 -8.64; Si -0.07 2.24 9.59; Si -0.07 2.24 -9.59; Ni -1.88 -1.75 9.74; Ni -1.88 -1.75 -9.74; Ni 1.93 -1.75 9.74; Ni 1.93 -1.75 -9.74; Si 1.73 0.52 10.35; Si 1.73 0.52 -10.35; Si -2.08 0.52 10.35; Si -2.08 0.52 -10.35; Si 1.83 -4.08 9.59; Si 1.83 -4.08 -9.60; Si -1.98 -4.08 9.59; Si -1.98 -4.08 -9.60; Ni 0.02 4.57 9.74; Ni 0.02 4.57 -9.74; Ni -0.19 1.10 11.68; Si -0.61 -1.26 11.68; Si -0.17 -5.80 10.35; Si -0.17 -5.80 -10.35; Si 1.26 -2.76 11.68; Si 3.20 -1.26 11.68; Si -0.65 3.56 11.68; Si -2.55 -2.76 11.68; Ni 3.62 1.10 11.68; Ni -4.00 1.10 11.68; Si -4.42 -1.26 11.68"}, "run_times": ["relaxations with the learned potential PET-MAD, which propose the guest's sites, 3 runs (96 to 126 atoms): 45 to 147 s each on 16 vCPUs (AMD EPYC, Intel Xeon).", "r²SCAN relaxation, 16 runs (96 to 126 atoms): 52 to 583 s each on 8 vCPUs (AMD EPYC, AMD EPYC 9755, Intel Xeon).", "r²SCAN single point, with a search for lower electronic states, in the DFT code, 2 runs (96 atoms): 416 to 492 s each on 8 vCPUs (AMD EPYC, AMD EPYC 9755).", "PBEsol stresses of the perfect crystal, for its lattice, in the DFT code (3 atoms): 6 s on 16 vCPUs (AMD EPYC).", "PBEsol single point, with a search for lower electronic states, in the DFT code, 4 runs (96 to 126 atoms): 155 to 369 s each on 8 vCPUs (AMD EPYC, AMD EPYC 9755, Intel Xeon 6975P-C).", "RPBE stresses of the perfect crystal, for its lattice, in the DFT code (3 atoms): 6 s on 16 vCPUs (AMD EPYC).", "RPBE single point, with a search for lower electronic states, in the DFT code, 4 runs (96 to 126 atoms): 210 to 356 s each on 8 vCPUs (AMD EPYC, AMD EPYC 9755).", "r²SCAN single point, with a search for lower electronic states, in the DFT code (126 atoms): 53 s on one H200.", "r²SCAN single point, with a search for lower electronic states, in the DFT code, 4 runs (126 atoms): 31 to 47 s each on one H100.", "r²SCAN single point, with a search for lower electronic states, in the DFT code, 3 runs (126 atoms): 442 to 876 s each on 16 vCPUs (AMD EPYC, AMD EPYC 9755).", "PBEsol single point, with a search for lower electronic states, in the DFT code, 2 runs (126 atoms): 20 to 24 s each on one H100.", "RPBE single point, with a search for lower electronic states, in the DFT code, 2 runs (126 atoms): 21 to 24 s each on one H100.", "PBEsol single point, with a search for lower electronic states, in the DFT code (126 atoms): 210 s on 16 vCPUs (AMD EPYC).", "RPBE single point, with a search for lower electronic states, in the DFT code (126 atoms): 392 s on 16 vCPUs (AMD EPYC 9755)."]}